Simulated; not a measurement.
{"formula": "Hf2In4Ga", "space_group": "P4/mbm", "property": "orbital make-up of the electronic states", "method": {"name": "r²SCAN, with Löwdin's projections of the states", "program": "our DFT code", "known_error": "In our tests on 61 crystals, our DFT code and VASP agreed within 0.05 eV on a centre and 1 point on a share nine times in ten, but another choice of orbitals often changes a share by 10 to 60% of itself, and typically moves a centre by 0.1 eV, or by 0.3 for an early metal's d and 0.7 for a metal's p."}, "notes": ["Our DFT code projects the states on free atoms' orbitals, made orthogonal by Löwdin's method, and our own script averages over energy, so counts and shares are approximate.", "A shell's centre is the mean energy of the middle 80% of its filled states, over all its element's atoms, and its marks are the means around their 10% and 90% points. Its count includes its share of the bonds, so a formally empty shell has one too.", "Energies are from the Fermi level, and states are counted down to −17 eV. A shell may have gaps between its marks, so its centre is a mean and needn't be a level. Weight in a distant band can pull a mark far out, and the centre too.", "Densities of states are of both spins, and are converged to about 5%, except beside narrow peaks and in dips. Those at the Fermi level are averaged over about 0.1 eV, so beside a steep edge they take in its tail.", "The rest of the states lies in shells that aren't named, such as most elements' outer s, or in no orbital, as between the atoms. Most metals' empty p shells aren't projected on, so their neighbours' counts and shares take in part of that weight.", "These states are calculated without spin–orbit coupling, which would split Hf 5d and In 5p."], "structure": {"cell": {"a": 10.124, "c": 3.035}, "sites": [["Hf", "4g", 0.1694, 0.6694, 0], ["In", "8j", 0.0674, 0.2103, 0.5], ["Ga", "2c", 0, 0.5, 0.5]], "relaxed_in": "r²SCAN", "starting_structure": "a calculated one, made by putting other elements into a structure from the Materials Project or the Crystallography Open Database and relaxing it with the learned potential PET-OMat"}, "values": {"filled_shells": {"Hf 5d": {"electrons_per_atom": 3.2, "centre_eV": -1.98, "lower_mark_eV": -5.6, "upper_mark_eV": -0.3}, "In 5s": {"electrons_per_atom": 1.0, "centre_eV": -5.8, "lower_mark_eV": -8.7, "upper_mark_eV": -2.5}, "In 5p": {"electrons_per_atom": 2.0, "centre_eV": -3.11, "lower_mark_eV": -7.4, "upper_mark_eV": -0.7}, "Ga 4s": {"electrons_per_atom": 1.1, "centre_eV": -6.26, "lower_mark_eV": -9.1, "upper_mark_eV": -2.6}, "Ga 4p": {"electrons_per_atom": 2.1, "centre_eV": -3.0, "lower_mark_eV": -7.4, "upper_mark_eV": -0.7}}, "states_at_the_fermi_level_per_eV_per_atom": 0.39, "mean_states_per_eV_per_atom_in_ranges_from_the_fermi_level": {"−1.5 to 0 eV": 0.62, "−0.3 to 0 eV": 0.53, "0 to 0.3 eV": 0.38, "0 to 1.5 eV": 0.37}, "shares_at_the_fermi_level_percent": {"Hf 5d": 60, "In 5p": 28, "Ga 4p": 7, "In 5s": 2, "the rest": 2}, "states_at_the_fermi_level_per_eV_per_atom_of_its_element": {"Hf 5d": 0.82, "In 5s": 0.014, "In 5p": 0.19, "Ga 4s": 0.011, "Ga 4p": 0.19}}, "ground_state": {"method": "r²SCAN", "program": "our DFT code", "energy_above_hull_meV_per_atom": 13, "magnetic_order": "none"}, "notes_on_the_results": {"notes": ["Within 1.5 eV of the Fermi level the density of states, per eV and atom and averaged over about 0.1 eV, is highest (0.78) at −1.25 eV. It stays above half of that from −2.48 to +0.18 eV, which reaches beyond those 1.5 eV. Within 1.5 eV of the Fermi level it is lowest (0.27) at +0.35 eV."]}, "run_times": {"this_property": ["Our DFT code, r²SCAN single point with density of states (14 atoms, 192 k-points, 1,078-point k-mesh for the density of states): 71 s on 16 vCPUs (Intel Xeon)."]}}